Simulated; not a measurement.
{"material": "amorphous SiO₂/largely crystalline HfO₂ with an oxide layer of 75% Pr and 25% Ba", "family": "dipole layers between amorphous silica and largely crystalline hafnia", "design": {"dopant": "Ba", "codopant": "Pr", "share": 75}, "added_cations_1e14_per_cm2": {"Ba": 1.81, "Pr": 5.44}, "method": "Learned potentials made this structure. NEP89 quenched the two films, and PET-MAD relaxed them, and then, with every mass set to 25 u, melted the middle of the stack at 5000 K, held it at 3200 K for 4.5 ps, cooled it to 1400 K in 9 ps and then to 100 K, and relaxed it. r²SCAN in our DFT code at 500 eV (PAW, Γ point, dipole correction) then relaxed it for up to 12 steps, towards 0.12 eV/Å. Atoms tagged 0 stayed where the potentials put them, and those tagged 2 moved as one body. The undoped stacks' and crystalline oxides' values were calculated beforehand in our DFT code, with the same PAW files. A threshold shift is the vacuum step of a blank, which is the same stack with a layer of HfO₂, less this stack's. The learned potential is poor for open 4f shells, so it melted La in place of Pr, and only the DFT relaxation tells the two apart. There Pr is trivalent, with its 4f electrons held in the core, so their levels are left out of the gap.", "check_against_measurements": "This method missed its check: for six elements, differences between mean shifts were 0.32 V off, where 0.25 was allowed and predicting no change gives 0.44. That supports a large change's direction, and not its size. The other quantities are unchecked. No measured shift was compared for Ba. No measured shift was compared for Pr.", "limits": "There is no silicon channel, gate metal or fixed charge, and the layer was put at the interface by hand. The potentials have no explicit long-range electrostatics. PET-MAD's energies favour large dipoles more than r²SCAN's do, so it probably exaggerates differences between layers. The slab's free faces can set its gap. The melt's height is fixed by an assumed volume for each oxide, which the added thickness mostly repeats.", "note": "This is one small glass. Its step scatters from glass to glass by 0.6 to 1.2 V, depending on the layer, so only the mean of many is a prediction. A state's shares are as our DFT code divides it among the atoms, and another division would give other shares.", "caution": "Some of these results are doubtful; see the notes after them.", "zero_of_the_shifts": "The blank only adds HfO₂ to HfO₂, which should shift nothing, yet its vacuum step lies 0.26 ± 0.05 V from that of the stack with no layer, for an unknown cause. So the zero of these shifts is unsure by about that much, and those from the blank were mostly more negative than the measured ones.", "threshold_shift_of_all_cells_V": {"mean": -0.905, "standard_error": 0.081, "cells": 128, "mean_from_the_stack_with_no_layer": -0.641}, "r2SCAN": {"vacuum_step_hafnia_less_silica_eV": -0.752, "slab_gap_eV": 3.795, "highest_filled_state_shares": {"O": 0.95, "Si": 0.01, "Hf": 0.01, "Pr": 0.03, "Ba": 0.0}, "lowest_empty_state_shares": {"O": 0.45, "Si": 0.08, "Hf": 0.0, "Pr": 0.44, "Ba": 0.03}, "threshold_shift_V": -0.164, "largest_force_left_eV_per_angstrom": 0.242, "dopants": {"Ba": {"effective_coordination_number": 4.64, "oxygen_bond_angstrom": 2.652, "share_of_its_oxygens_on_Si": 0.56, "share_of_its_oxygens_on_Hf": 0.56}, "Pr": {"effective_coordination_number": 5.51, "oxygen_bond_angstrom": 2.42, "share_of_its_oxygens_on_Si": 0.7, "share_of_its_oxygens_on_Hf": 0.48}}, "Si_O_Si_bridges": 38, "oxygens_on_one_Si": 20, "O_O_bonds": 0}, "structure_from_the_learned_potentials": {"cell_angstrom": [10.5, 10.5, 30.0], "elements": "O O O O O O O O O O Si O O Si O Si O Si Si Si O O Si O Si Si O O O O O O O O O Si Si Si Si O O O O Si Si Si Si O O O O O O Si O Si Si Si O Si Si O O O Si O O O O O O O O O Hf O O Hf O O O O Hf Hf O Hf Hf O O O O O O O Hf Hf Hf O O O Hf O O O O Hf O O O O O Hf Hf O O O O Hf O O O Hf Hf O O Hf Hf O O O Hf O Hf O O Hf Hf O Hf O Hf O O O O O Pr O Pr O O Pr O Pr Pr Pr O O O Ba O O Ba", "tags": "1111110101100110011011001100011111101000000011001010110101000101010000002122121222221111211211111221122111122212122222112121221122222111112122111111111111111111111", "positions_angstrom": [[3.218, 5.016, 12.753], [5.448, 7.33, 11.008], [9.673, 10.133, 11.165], [1.336, 0.678, 10.343], [9.809, 5.118, 11.207], [10.072, 4.121, 13.659], [4.453, 9.65, 6.928], [8.081, 3.285, 12.125], [8.537, 1.467, 6.479], [8.162, 7.154, 10.664], [3.834, 4.337, 11.475], [7.376, 3.233, 5.166], [0.946, 4.693, 7.168], [6.918, 7.242, 11.758], [5.896, 0.064, 10.712], [6.876, 3.673, 9.09], [5.668, 2.308, 6.691], [6.741, 4.204, 12.661], [1.536, 2.321, 10.536], [7.638, 4.477, 6.207], [7.489, 4.766, 10.067], [7.005, 2.128, 9.583], [7.037, 1.801, 5.951], [3.736, 7.984, 8.987], [4.116, 6.215, 16.207], [10.434, 10.33, 9.763], [4.227, 7.091, 6.58], [0.634, 2.072, 6.76], [2.06, 8.692, 7.061], [2.66, 0.192, 17.66], [5.4, 3.83, 11.767], [3.823, 5.465, 10.228], [9.667, 1.415, 17.004], [0.241, 2.658, 11.535], [6.936, 8.523, 12.71], [10.15, 5.696, 7.192], [9.308, 8.7, 17.699], [1.544, 3.213, 7.497], [5.978, 0.838, 9.338], [6.539, 0.26, 5.574], [0.088, 8.867, 8.894], [5.784, 6.479, 8.557], [7.687, 3.846, 7.705], [4.573, 2.698, 7.817], [2.583, 0.668, 16.098], [4.647, 6.783, 9.7], [0.469, 8.68, 7.312], [9.09, 5.178, 6.066], [0.736, 4.617, 16.16], [5.279, 3.87, 8.732], [1.339, 10.32, 15.487], [10.352, 9.984, 6.536], [2.916, 2.94, 11.163], [8.654, 0.583, 15.963], [9.738, 0.863, 8.666], [9.668, 3.788, 12.172], [5.798, 6.813, 6.949], [8.782, 5.758, 10.115], [4.536, 1.378, 8.773], [9.944, 0.983, 7.066], [3.575, 8.362, 7.398], [7.014, 5.816, 12.578], [6.461, 5.6, 6.12], [9.127, 0.569, 14.394], [6.073, 9.755, 6.791], [6.629, 3.77, 14.196], [9.519, 5.755, 8.685], [6.605, 8.215, 6.639], [3.15, 3.108, 7.156], [6.627, 10.364, 8.207], [1.504, 2.949, 9.085], [10.481, 7.232, 6.794], [4.686, 1.322, 23.016], [2.315, 9.275, 12.94], [1.184, 8.043, 24.406], [1.182, 9.297, 22.823], [9.753, 0.021, 21.173], [6.433, 5.459, 23.306], [6.532, 8.002, 20.752], [1.186, 6.572, 23.018], [6.432, 4.084, 24.776], [8.18, 9.299, 22.823], [9.934, 5.46, 23.306], [4.686, 2.792, 24.408], [9.879, 7.969, 20.877], [10.044, 6.482, 19.511], [9.716, 1.2, 19.042], [9.96, 5.22, 21.169], [8.183, 6.574, 23.016], [3.019, 2.604, 21.018], [6.496, 2.663, 21.037], [1.187, 4.046, 22.826], [6.493, 0.015, 21.209], [8.021, 2.579, 18.997], [3.113, 1.225, 19.418], [0.955, 9.454, 20.653], [1.289, 3.701, 20.633], [2.936, 1.644, 24.833], [2.933, 4.085, 24.784], [2.9, 5.211, 21.203], [8.223, 3.916, 20.619], [9.929, 1.645, 24.833], [2.936, 6.895, 24.834], [3.925, 0.089, 15.394], [10.374, 9.654, 18.501], [2.279, 4.029, 17.017], [8.629, 9.493, 16.478], [6.433, 9.335, 24.781], [8.184, 1.327, 23.007], [4.684, 6.574, 23.014], [2.886, 6.217, 17.424], [9.931, 0.209, 23.307], [4.774, 3.79, 20.72], [6.432, 6.893, 24.833], [9.934, 6.895, 24.832], [4.69, 9.298, 22.821], [4.681, 4.047, 22.825], [2.933, 0.209, 23.306], [6.469, 5.146, 21.073], [10.032, 2.758, 20.448], [1.183, 1.322, 23.023], [4.873, 9.19, 20.736], [4.685, 8.043, 24.406], [1.546, 7.838, 19.495], [2.934, 9.336, 24.775], [8.184, 2.793, 24.402], [6.463, 1.336, 19.556], [4.811, 2.466, 19.063], [8.184, 4.051, 22.82], [6.438, 1.642, 24.83], [8.183, 8.044, 24.407], [9.932, 4.087, 24.777], [6.436, 0.207, 23.305], [1.136, 5.217, 19.179], [1.144, 0.779, 19.776], [2.946, 6.287, 19.509], [8.18, 9.137, 20.697], [8.03, 0.027, 19.165], [1.184, 2.795, 24.41], [2.65, 2.277, 15.954], [2.935, 5.457, 23.31], [9.929, 9.336, 24.778], [4.506, 5.043, 19.162], [5.576, 6.555, 16.73], [10.248, 7.412, 17.296], [8.481, 5.27, 19.057], [4.448, 9.136, 13.602], [8.357, 7.961, 18.807], [1.873, 8.481, 17.068], [3.454, 7.382, 15.266], [7.233, 1.362, 16.13], [7.511, 0.346, 12.262], [4.869, 10.495, 19.243], [5.263, 2.133, 15.13], [6.366, 6.494, 18.911], [0.726, 0.154, 13.133], [4.241, 7.772, 19.5], [3.868, 4.648, 15.801], [2.009, 2.914, 18.696], [8.819, 3.882, 15.989], [5.688, 0.653, 13.52], [2.963, 10.147, 21.057], [1.4, 5.953, 13.873]]}, "structure_after_r2SCAN": {"cell_angstrom": [10.5, 10.5, 30.0], "elements": "O O O O O O O O O O Si O O Si O Si O Si Si Si O O Si O Si Si O O O O O O O O O Si Si Si Si O O O O Si Si Si Si O O O O O O Si O Si Si Si O Si Si O O O Si O O O O O O O O O Hf O O Hf O O O O Hf Hf O Hf Hf O O O O O O O Hf Hf Hf O O O Hf O O O O Hf O O O O O Hf Hf O O O O Hf O O O Hf Hf O O Hf Hf O O O Hf O Hf O O Hf Hf O Hf O Hf O O O O O Pr O Pr O O Pr O Pr Pr Pr O O O Ba O O Ba", "tags": "1111110101100110011011001100011111101000000011001010110101000101010000002122121222221111211211111221122111122212122222112121221122222111112122111111111111111111111", "positions_angstrom": [[3.113, 4.99, 12.708], [5.466, 7.4, 10.995], [9.684, 10.13, 11.131], [1.357, 0.681, 10.341], [9.855, 5.139, 11.126], [10.144, 4.308, 13.57], [4.453, 9.65, 6.928], [8.15, 3.334, 12.055], [8.537, 1.467, 6.479], [8.181, 7.19, 10.599], [3.856, 4.342, 11.498], [7.376, 3.233, 5.166], [0.946, 4.693, 7.168], [6.966, 7.321, 11.716], [5.831, 0.074, 10.718], [6.876, 3.673, 9.09], [5.668, 2.308, 6.691], [6.822, 4.276, 12.652], [1.59, 2.334, 10.532], [7.638, 4.477, 6.207], [7.478, 4.783, 10.053], [7.014, 2.123, 9.602], [7.037, 1.801, 5.951], [3.736, 7.984, 8.987], [4.73, 6.344, 15.672], [10.454, 10.329, 9.744], [4.227, 7.091, 6.58], [0.634, 2.072, 6.76], [2.06, 8.692, 7.061], [3.061, 0.46, 17.188], [5.437, 3.884, 11.828], [3.871, 5.474, 10.243], [10.029, 1.689, 16.543], [0.297, 2.674, 11.534], [7.02, 8.648, 12.595], [10.15, 5.696, 7.192], [9.967, 8.967, 17.118], [1.544, 3.213, 7.497], [5.978, 0.838, 9.338], [6.539, 0.26, 5.574], [0.088, 8.867, 8.894], [5.784, 6.479, 8.557], [7.687, 3.846, 7.705], [4.573, 2.698, 7.817], [2.724, 0.966, 15.669], [4.662, 6.794, 9.706], [0.469, 8.68, 7.312], [9.09, 5.178, 6.066], [1.108, 4.944, 15.783], [5.279, 3.87, 8.732], [1.394, 10.702, 15.201], [10.352, 9.984, 6.536], [3.002, 2.903, 11.116], [8.88, 0.837, 15.72], [9.738, 0.863, 8.666], [9.739, 3.848, 12.136], [5.798, 6.813, 6.949], [8.774, 5.771, 10.096], [4.536, 1.378, 8.773], [9.944, 0.983, 7.066], [3.575, 8.362, 7.398], [7.066, 5.892, 12.532], [6.461, 5.6, 6.12], [9.095, 0.919, 14.1], [6.073, 9.755, 6.791], [6.84, 3.84, 14.182], [9.519, 5.755, 8.685], [6.605, 8.215, 6.639], [3.15, 3.108, 7.156], [6.627, 10.364, 8.207], [1.504, 2.949, 9.085], [10.481, 7.232, 6.794], [5.277, 1.568, 22.42], [2.244, 9.076, 12.88], [1.774, 8.289, 23.81], [1.772, 9.543, 22.226], [10.328, 0.268, 20.593], [7.023, 5.704, 22.709], [7.135, 8.269, 20.164], [1.777, 6.817, 22.422], [7.023, 4.33, 24.18], [8.77, 9.545, 22.227], [10.524, 5.706, 22.71], [5.276, 3.037, 23.811], [10.494, 8.212, 20.337], [10.664, 6.738, 18.968], [10.314, 1.449, 18.573], [10.57, 5.493, 20.573], [8.774, 6.82, 22.419], [3.633, 2.861, 20.441], [7.051, 2.899, 20.323], [1.777, 4.292, 22.23], [7.063, 0.288, 20.584], [8.658, 2.866, 18.437], [3.675, 1.463, 18.871], [1.552, 9.686, 20.055], [1.882, 3.951, 20.059], [3.526, 1.89, 24.237], [3.524, 4.331, 24.188], [3.461, 5.48, 20.617], [8.797, 4.16, 20.036], [10.519, 1.891, 24.237], [3.526, 7.141, 24.237], [3.914, 0.163, 14.91], [10.966, 9.929, 17.995], [2.681, 4.368, 16.573], [9.053, 9.727, 16.042], [7.024, 9.581, 24.185], [8.774, 1.573, 22.411], [5.274, 6.82, 22.418], [3.469, 6.492, 16.859], [10.522, 0.455, 22.71], [5.364, 4.017, 20.108], [7.023, 7.139, 24.236], [10.524, 7.141, 24.236], [5.28, 9.544, 22.225], [5.271, 4.292, 22.228], [3.524, 0.455, 22.71], [7.059, 5.4, 20.486], [10.604, 3.024, 19.967], [1.773, 1.568, 22.426], [5.481, 9.475, 20.134], [5.276, 8.289, 23.809], [2.13, 8.076, 18.887], [3.524, 9.582, 24.178], [8.774, 3.039, 23.806], [7.044, 1.576, 18.774], [5.334, 2.712, 18.362], [8.774, 4.297, 22.224], [7.029, 1.888, 24.234], [8.773, 8.29, 23.811], [10.522, 4.333, 24.181], [7.026, 0.452, 22.709], [1.758, 5.456, 18.565], [1.723, 1.064, 19.335], [3.562, 6.563, 18.929], [8.784, 9.383, 20.119], [8.63, 0.266, 18.619], [1.774, 3.041, 23.814], [2.966, 2.543, 15.514], [3.525, 5.703, 22.714], [10.519, 9.582, 24.182], [5.104, 5.3, 18.596], [6.197, 6.631, 16.218], [10.938, 7.804, 16.52], [9.076, 5.518, 18.477], [4.621, 9.37, 13.068], [9.068, 8.149, 18.231], [2.598, 8.722, 16.383], [4.137, 7.548, 14.714], [7.44, 1.437, 16.287], [7.633, 0.629, 12.119], [5.433, 10.735, 18.598], [5.502, 2.258, 15.14], [6.973, 6.759, 18.393], [0.763, 0.166, 12.974], [4.861, 8.031, 18.909], [4.385, 4.767, 15.407], [2.489, 3.124, 18.175], [9.12, 4.186, 15.904], [5.92, 0.84, 13.46], [3.571, 10.374, 20.464], [1.371, 6.351, 13.552]]}, "notes_on_the_results": {"known_limit": "Where our DFT code holds a lanthanide's 4f shell in the core, it uses pslibrary's PAW files with an added f projector. That projector was set by agreement with VASP, so a repeat in VASP isn't wholly independent. "}, "run_times": ["melt and quench of 2 cells with the learned potential PET-MAD, 64 runs (163 atoms): 4,009 to 5,451 s each on 4 vCPUs (AMD EPYC).", "r²SCAN relaxation in our DFT code, 128 runs (163 atoms): 138 to 1,197 s each on 16 vCPUs (AMD EPYC, Intel Xeon).", "HSE06 single point in our DFT code, 4 runs (163 atoms): 580 to 788 s each on 16 vCPUs (AMD EPYC)."]}